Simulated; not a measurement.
{"formula": "KFeAlH6", "space_group": "P312", "property": "orbital make-up of the electronic states", "method": {"name": "r²SCAN, with Löwdin's projections of the states", "program": "our DFT code", "known_error": "In our tests on 61 crystals, our DFT code and VASP agreed within 0.05 eV on a centre and 1 point on a share nine times in ten, but another choice of orbitals often changes a share by 10 to 60% of itself, and typically moves a centre by 0.1 eV, or by 0.3 for an early metal's d and 0.7 for a metal's p."}, "notes": ["Our DFT code projects the states on free atoms' orbitals, made orthogonal by Löwdin's method, and our own script averages over energy, so counts and shares are approximate.", "A shell's centre is the mean energy of the middle 80% of its filled states, over all its element's atoms, and its marks are the means around their 10% and 90% points. Its count includes its share of the bonds, so a formally empty shell has one too.", "Energies are from the valence-band top, and states are counted down to −12 eV, or −17 for K 3p and Al 3p. A shell may have gaps between its marks, so its centre is a mean and needn't be a level. Weight in a distant band can pull a mark far out, and the centre too.", "The shares of the highest filled and the lowest empty state are means over any states that are degenerate with them. Those within 0.3 eV can differ, since a flatter band nearby can outweigh that state.", "The rest of the states lies in shells that aren't named, such as most elements' outer s, or in no orbital, as between the atoms. Most metals' empty p shells aren't projected on, so their neighbours' counts and shares take in part of that weight.", "The remaining notes are on the crystal's structure and ground state.", "The gap in r²SCAN is typically 20 to 30% too narrow, by our tests."], "structure": {"cell": {"a": 4.295, "c": 5.839}, "sites": [["K", "1a", 0, 0, 0], ["Fe", "1d", "1/3", "2/3", 0.5], ["Al", "1f", "2/3", "1/3", 0.5], ["H", "6l", 0.0391, 0.3821, 0.3328]], "relaxed_in": "r²SCAN", "starting_structure": "a calculated one from the Alexandria database"}, "values": {"filled_shells": {"K 3p": {"electrons_per_atom": 6.0, "centre_eV": -14.24, "lower_mark_eV": -14.3, "upper_mark_eV": -14.2}, "Fe 3d": {"electrons_per_atom": 7.2, "centre_eV": -0.9, "lower_mark_eV": -4.0, "upper_mark_eV": -0.1}, "Al 3p": {"electrons_per_atom": 1.8, "centre_eV": -4.54, "lower_mark_eV": -6.7, "upper_mark_eV": -2.8}, "H 1s": {"electrons_per_atom": 1.2, "centre_eV": -4.17, "lower_mark_eV": -7.4, "upper_mark_eV": -2.4}}, "shares_within_0.3_eV_of_the_valence_band_top_percent": {"Fe 3d": 90, "H 1s": 7, "Al 3p": 1, "the rest": 2}, "shares_within_0.3_eV_of_the_conduction_band_bottom_percent": {"Fe 3d": 53, "Al 3p": 32, "H 1s": 6, "the rest": 9}, "shares_of_the_highest_filled_state_percent": {"Fe 3d": 91, "H 1s": 6, "Al 3p": 1, "the rest": 1}, "shares_of_the_lowest_empty_state_percent": {"Fe 3d": 54, "Al 3p": 36, "H 1s": 3, "the rest": 7}}, "ground_state": {"method": "r²SCAN", "program": "our DFT code", "energy_above_hull_meV_per_atom": 0, "magnetic_order": "none"}, "notes_on_the_results": {"notes": ["The highest energy at which K 3p holds most of the states is −14.14 eV, and the next band begins 4.70 eV above that."]}, "run_times": {"this_property": ["Our DFT code, r²SCAN single point with density of states (9 atoms, 245 k-points, 2,250-point k-mesh for the density of states): 8 s on 16 vCPUs (AMD EPYC)."]}}